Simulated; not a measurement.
{"step": "Rh(hfac)(CO)2* + O* → Rh(CF3C(O)CC(CF3)O)(CO)2* + OH*", "covered_by": "O*, 12 in the cell, or 7.6 a nm²", "abbreviations": {"hfac": "hexafluoroacetylacetonate, C5HO2F6"}, "face": "Rh(111)", "about": "Part of a network of reactions for the thermal atomic layer deposition of Rh on itself. The slab was cut from the crystal at rev-vdW-DF2's lattice (a = 3.811 Å), and is 6.6 Å thick, with its lowest 50% of atoms held. In rev-vdW-DF2's tests of this slab with Cl, CO and an adatom, a finer k-mesh than the energies' moved an energy of adsorption by up to 0.01 eV (0.6%), a wider cell (where the site was the same) by 0.04 eV (2.1%), and more held layers by 0.06 eV (3.0%), where the percentages are of those energies' mean size. The clean slab has no moment in rev-vdW-DF2, but r²SCAN+rVV10 has a magnetic state that is 3 meV an atom lower, which isn't used.", "method": "Plane-wave PAW DFT in our DFT code. rev-vdW-DF2 made the structures and vibrations, from starts that learned potentials proposed, and r²SCAN+rVV10, optB88-vdW and RPBE are single points on those structures. optB88-vdW is close kin to rev-vdW-DF2, so their agreement shows little. RPBE has no dispersion, so it binds large fragments too weakly, to the slab and to each other. A star marks what is adsorbed. Energies are electronic, with no zero-point energy unless they say so. PET-MAD ran with D3 dispersion. The slab is Rh100, with its lowest 50 atoms held, in a cell of 1.57 nm² by 25 Å, with a dipole correction. Its k-mesh is 2×2 shifted for structures and 3×3 for energies, which are extrapolated from a Gaussian smearing of 0.2 eV. Each energy had a search for lower electronic states. rev-vdW-DF2's also tested for a magnet, and the other methods have spin only where it found one. In a bond or a structure the slab's atoms are marked (s) and the layer's (l), and z is from the slab's highest atom under the layer alone. Atoms count as bonded within 1.22 times the sum of their covalent radii plus 0.1 Å, and hollows of different stacking aren't told apart. Wavenumbers are with the slab held still, so by the reduced mass the stretch of a bond to one of its atoms is too low, by up to about half where that atom is much the lighter. The layer is held still too, so the stretch of a heavy atom's bond to one of its light atoms can be several times too low. The layer's copies are spectators, and whatever the equation names is added to them. Every structure has that same count, which stay whole on the slab but are arranged anew, and its energy is taken against the layer alone, as its own search arranged it, which needn't be the lowest way. What is added can squeeze the spectators into the rest of a small cell, which can cost more than on a wide face at this coverage. Only a metal atom that is added, bare or in a complex, may bond to spectators, and not if one of its ligands is their like. Any other bond to one counts as another species, and so as another step. Whether such a layer would form, or last at a process's temperature, isn't tested here. Each reactant and product is at its lowest found, in a cell of its own with the whole layer. But Rh(hfac)(CO)2* was sought by landing the free molecule, so a lower form may lie behind a barrier. A path may pass through such a form, and the values still count from the given one.", "the_layer_alone_in_rev-vdW-DF2": {"copies_by_their_bonds": {"O to 3 Rh": 12}}, "search": "The learned potential PET-MAD began 18 scans and 40 guesses with the bonds half made, tried tops in 80 further arrangements of the spectators, and refined the lowest. DFT tried 3 of its lowest paths, and a lower one may exist. Moves between sites, of the spectators too, are taken to be faster than the step.", "known_errors": ["Against 15 barriers of small molecules on Ru, Rh, Ir and NiAl, derived from measurements (three are those of functionals that match molecular beams, one of them RPBE), the mean absolute error was 0.41 eV (46% of the mean size) in rev-vdW-DF2, 0.50 (55%) in r²SCAN+rVV10, 0.35 (39%) in optB88-vdW and 0.16 (18%) in RPBE. On average rev-vdW-DF2 put the 7 from the gas 0.56 eV (77%) too low, the 5 splittings on the surface 0.29 eV (31%) too low and the 3 recombinations 0.28 eV (22%) too high. In rev-vdW-DF2, 29 differences between them of over 0.2 eV (0.87 on average) were 58% off, and 86% had the right sign. So rev-vdW-DF2 missed our pass mark (0.2 eV and 25%, with differences under 50% off and 85% right in sign). RPBE met it. Trends between faces are barely tested. No measured case had a halogen, a precursor or a large ligand, or was on Mo or a silicide.", "In all 26 whole reactions that were checked against tabulated enthalpies (of metal halides, carbonyls and RuO₄), all four methods put the way from the gaseous precursor to the film too far uphill, by a mean 1.6 to 1.9 eV a molecule (47% to 57% of the mean size). Their spread doesn't show this error, and how it's shared among the steps is unknown.", "That check is of clean faces. Among spectators only two values were checked, water's binding among O on Ru and CO's barrier to burning among O on Rh (with 0.44 of a layer, against the measured 0.5), and the mean absolute error was 0.18 eV (20% of the mean size) in rev-vdW-DF2, 0.33 (37%) in r²SCAN+rVV10, 0.18 (21%) in optB88-vdW and 0.27 (30%) in RPBE. These are too few for a pass.", "A lower arrangement may exist. A fragment that is no step's reactant has seldom had such a start.", "Of 161 random states and tops on covered faces, a search twice as long from another seed found one lower by over 0.1 eV for 29 (18%), by 1.12 eV at most, and only a higher one for 25. It found one for 1 of the 2 that had none.", "In 14 random cases with no spin in the narrower cells, VASP's r²SCAN+rVV10 gave the saddles' heights over their two ends within 0.008 eV of this program's on average (1.0% of their mean size), and 0.04 eV at worst."], "outcome": "The top is a saddle that was converged on DFT's forces, with a negative curvature along its mode. DFT relaxations from its two sides gave the structures before and after it. Those could stop at 0.05 eV/Å, so either may be a shelf and no true minimum.", "top_above_the_reactants_eV": {"covered": {"rev-vdW-DF2": 2.61, "r²SCAN+rVV10": 2.5, "optB88-vdW": 2.71, "RPBE": 3.61, "range": "1.11 eV, 39% of their mean size (0.21 eV without RPBE)"}, "clean": {"rev-vdW-DF2": 1.87, "r²SCAN+rVV10": 2.07, "optB88-vdW": 1.89, "RPBE": 1.77}}, "rise_of_the_top_from_the_clean_face_eV": {"rev-vdW-DF2": 3.06, "r²SCAN+rVV10": 3.02, "optB88-vdW": 3.02, "RPBE": 3.54, "range": "0.52 eV, 16% of their mean size (0.04 eV without RPBE)", "signs": "agree"}, "rates": {"about": "By transition-state theory, at kT/h over the highest in free energy of the top and the two sides, with no tunnelling, diffusion or count of equivalent paths. Where two fragments meet, a constant is per site, and is to be multiplied by both coverages. The adsorbate's atoms vibrate harmonically on a rigid slab, with imaginary modes and those under 50 cm⁻¹ raised to that, which understates the entropy of what is loosely bound. They leave out the layer's own vibrations and the entropy of its arrangements. The products apart have no energy here, so no rise to them is counted.", "°C": [200, 300, 400], "forward": {"rev-vdW-DF2_zero_point_change_to_the_top_eV": -0.21, "rev-vdW-DF2_prefactor_over_the_top_at_300_°C_per_s": "2.3e+12", "log10_rate_constant_per_s": {"rev-vdW-DF2": [-13.3, -8.8, -5.6], "r²SCAN+rVV10": [-12.1, -7.8, -4.7], "optB88-vdW": [-14.3, -9.6, -6.3], "RPBE": [-24.0, -17.6, -13.1], "range": [11.9, 9.8, 8.4], "range_without_RPBE": [2.2, 1.8, 1.6]}}}, "in_rev-vdW-DF2": {"apart": {"Rh(hfac)(CO)2*": "Rh to 3 Rh; C to 1 Rh (×2)", "O*": "O to 3 Rh"}, "along_the_path": {"before": {"eV_against_the_top_on_the_structures_mesh": -1.49, "parting_C8–H9_Å": 1.09, "forming_H9–O20_Å": 2.44, "bonded": "Rh to 3 Rh; C to 1 Rh (×3); O to 1 Rh; O to 3 Rh"}, "top": {"eV_against_the_top_on_the_structures_mesh": 0.0, "parting_C8–H9_Å": 1.48, "forming_H9–O20_Å": 1.17, "bonded": "Rh to 3 Rh; C to 1 Rh (×2); C to 2 Rh; O to 1 Rh; O to 2 Rh"}, "after": {"eV_against_the_top_on_the_structures_mesh": -0.72, "parting_C8–H9_Å": 2.85, "forming_H9–O20_Å": 0.98, "bonded": "Rh to 3 Rh; C to 1 Rh (×2); C to 2 Rh; O to 1 Rh; O to 2 Rh"}}, "at_the_top": {"bonds_to_the_slab_Å": {"Rh1–Rh(s)": [2.72, 2.81, 3.02], "C2–Rh(s)": [1.99], "C8–Rh(s)": [2.15, 2.48], "C10–Rh(s)": [2.16], "O11–Rh(s)": [2.06], "O20–Rh(s)": [2.0, 2.06]}, "own_bonds_Å": {"Rh1–C2": 2.03, "C2–O3": 1.17, "Rh1–C4": 1.86, "C4–O5": 1.15, "Rh1–O6": 2.09, "O6–C7": 1.27, "C7–C8": 1.44, "C8–C10": 1.46, "Rh1–O11": 2.08, "C10–O11": 1.39, "C10–C12": 1.55, "C12–F13": 1.34, "C12–F14": 1.36, "C12–F15": 1.34, "C7–C16": 1.55, "C16–F17": 1.35, "C16–F18": 1.35, "C16–F19": 1.34, "H9–O20": 1.17}, "bader_charge_e": -0.95, "bader_charges_e": {"Rh1": 0.74, "C2": 0.88, "O3": -1.03, "C4": 1.06, "O5": -1.06, "O6": -1.03, "C7": 0.79, "C8": -0.28, "C10": 0.45, "O11": -0.96, "C12": 1.78, "F13": -0.63, "F14": -0.61, "F15": -0.63, "C16": 1.8, "F17": -0.6, "F18": -0.64, "F19": -0.62, "O20": -0.81}, "work_function_eV": {"the_layer_alone": 6.37, "with_it": 6.38}, "wavenumbers_cm-1": "1336i 38 49 58 72 73 78 81 84 94 98 107 121 140 153 183 196 229 245 255 275 294 316 361 371 391 410 430 453 464 471 479 486 488 502 511 516 542 565 583 627 647 687 728 777 844 966 1042 1067 1092 1121 1131 1150 1188 1218 1277 1324 1386 1857 2050", "to_the_nearest_spectators_Å": ["F15–O(l) 2.78", "O3–O(l) 2.81", "C2–O(l) 2.86"], "structure_Å": "Rh1 0.00 0.00 2.31; C2 1.93 -0.59 2.07; O3 2.74 -0.78 2.89; C4 -0.32 -1.71 2.95; O5 -0.54 -2.74 3.42; O6 -1.76 0.68 3.20; C7 -2.46 1.62 2.69; C8 -1.97 2.69 1.87; H9 -2.69 3.98 1.89; C10 -0.55 3.00 1.90; O11 0.38 1.98 1.80; C12 -0.11 3.95 3.04; F13 -0.99 4.95 3.23; F14 -0.06 3.22 4.19; F15 1.10 4.49 2.85; C16 -3.86 1.69 3.35; F17 -3.68 2.08 4.63; F18 -4.67 2.60 2.76; F19 -4.47 0.50 3.35; O20 -3.29 4.90 1.49; Rh(s) -1.02 -0.67 -0.12; Rh(s) 0.33 1.60 -0.23; Rh(s) 1.61 -0.68 0.11; Rh(s) -2.45 1.69 0.03; Rh(s) -0.92 3.86 -0.05; Rh(s) -3.75 3.94 -0.22; Rh(s) -2.39 6.12 0.09; O(l) 2.82 3.14 1.13; O(l) 4.35 -2.31 1.17; O(l) 4.29 0.74 1.14"}}, "notes": ["Some of the clean face's values are from a cell of another width."], "run_times": ["a search for a fragment's layers with the learned potential PET-MAD (133 atoms): 1,316 s on 16 vCPUs (AMD EPYC).", "anneals by molecular dynamics, and relaxations with a learned potential, and not DFT (112 atoms): 91 s on one shared H100.", "relaxations with a learned potential, and not DFT (112 atoms): 1 s on one shared H100.", "rev-vdW-DF2 relaxation of a slab in our DFT code, 5 runs (112 atoms): 83 to 168 s each on 16 vCPUs (AMD EPYC, Intel Xeon).", "rev-vdW-DF2 single point on a slab in our DFT code, with a search for lower electronic states, 4 runs (112 to 132 atoms): 50 to 1,681 s each on 16 vCPUs (AMD EPYC, Intel Xeon).", "a search for a fragment's poses with the learned potential PET-MAD (119 atoms): 3,265 s on 16 vCPUs (Intel Xeon).", "a search for a step's saddles with the learned potential PET-MAD, 2 runs (120 to 132 atoms): 3,113 to 3,156 s each on 16 vCPUs (AMD EPYC, Intel Xeon).", "a search for a fragment's poses among spectators with the learned potential PET-MAD (131 atoms): 2,274 s on 16 vCPUs (Intel Xeon).", "rev-vdW-DF2 search for a saddle and its ends in our DFT code, with the learned potential PET-MAD choosing the steps (132 atoms): 5,825 s on 16 vCPUs (Intel Xeon).", "r²SCAN+rVV10 single point on a slab in our DFT code, with a search for lower electronic states, 2 runs (112 to 132 atoms): 305 to 1,446 s each on 16 vCPUs (AMD EPYC, Intel Xeon).", "optB88-vdW single point on a slab in our DFT code, with a search for lower electronic states, 2 runs (112 to 132 atoms): 109 to 242 s each on 16 vCPUs (AMD EPYC, Intel Xeon).", "RPBE single point on a slab in our DFT code, with a search for lower electronic states, 2 runs (112 to 132 atoms): 99 to 104 s each on 16 vCPUs (AMD EPYC).", "rev-vdW-DF2 force constants of an adsorbate by finite differences in our DFT code, 4 runs (132 atoms): 1,978 to 3,410 s each on 16 vCPUs (Intel Xeon)."]}